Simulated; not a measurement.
{"formula": "ScPt3", "space_group": "Pm-3m", "property": "phonon-limited electrical resistivity", "method": {"name": "Harmonic phonons and their coupling to the electrons by linear response in r²SCAN, without spin–orbit coupling, and then the Boltzmann equation, whose result our own script scales to the converged plasma energy", "program": "dft", "known_error": "In our tests it gave 0.35 to 1.6 times the measured resistivities of 37 compounds, and typically 0.85 times."}, "notes": ["The mesh of phonons stands for a supercell 12 Å wide. The electrons' smearing of 0.4 eV, with which the phonons were calculated, can hide a weak charge-density wave. For the sums over the Fermi surface, the phonons and their coupling were interpolated onto a much denser mesh.", "The wire is a square one along an edge of the cubic cell, whose walls scatter every electron diffusely. Wires in other directions may differ: in our two tests on cubic metals, they gave up to 7% more in NiAl, and about twice as much in ReO₃.", "Spin–orbit coupling is left out, which may matter with Pt.", "In our tests on 20 superconductors, λ in r²SCAN was typically 1.5 times the value inferred from experiment."], "caution": "Some of these results are doubtful; see the notes after them.", "structure": {"cell": {"a": 3.978}, "sites": [["Sc", "1a", 0, 0, 0], ["Pt", "3c", 0, 0.5, 0.5]], "relaxed_in": "r²SCAN", "starting_structure": "a measured one from the Crystallography Open Database"}, "values": {"resistivity_300K_microohm_cm": 16, "resistivity_rise_300K_percent_per_K": 0.35, "resistivity_77K_microohm_cm": 3.0, "resistivity_of_8nm_wire_along_best_of_three_axes_300K_microohm_cm": 26, "current_weighted_mean_free_path_300K_nm": 8.8, "drude_lifetime_300K_fs": 12, "electronic_thermal_conductivity_by_wiedemann_franz_300K_W_per_m_K": 45, "plasma_energy_eV": 5.0, "root_mean_square_fermi_speed_1e6_m_per_s": 0.45, "states_of_both_spins_at_fermi_level_per_eV_per_atom": 0.75, "electron_phonon_coupling_lambda": 0.33, "transport_electron_phonon_coupling": 0.35, "phonon_energy_below_which_half_of_the_transport_coupling_lies_meV": 13, "phonon_energy_below_which_half_of_the_resistivity_at_77K_lies_meV": 13}, "ground_state": {"method": "r²SCAN", "program": "dft", "energy_above_hull_meV_per_atom": 0, "magnetic_order": "none"}, "notes_on_the_results": {"notes": ["In μΩ cm, the resistivity is 1207 times the transport coupling, λ_tr, over the square of the plasma energy in eV, times 0.97 for how fully 300 K excites the phonons, and times 0.99 for the rest: the current favours the states that scatter least, and the bands change within kT of the Fermi level. The rise with temperature and the value at 77 K are by Ziman's formula, which at 77 K lay 10 to 80% above the full Boltzmann equation in our tests.", "The mean free path isn't scaled to the converged plasma energy, and its convergence with the mesh for the Fermi surface wasn't checked. With an eighth of the points on the mesh for the Fermi surface, the resistivity comes out within 1%, and the wire's differs by under 1%. The full mesh's density of states is within 3% of the converged one. The phonons' own mesh wasn't refined. The phonons were calculated directly at none of the wavevectors that would double the primitive cell, so an instability there could be missed."]}, "run_times": {"this_property": ["r²SCAN single point (4 atoms, 128 k-points): 4 s on 4 vCPUs (AMD EPYC).", "r²SCAN relaxation, 2 runs (4 atoms, 2 steps): 5 s (686 k-points) and 11 s (3,456 k-points) on 4 vCPUs (AMD EPYC).", "r²SCAN DFPT electron–phonon coupling with its ground state, Boltzmann resistivity and Eliashberg equations (4 atoms, 9×9×9 k-mesh, 3×3×3 q-mesh, 24×24×24 fine k- and q-mesh): 3.1 min on 16 vCPUs (AMD EPYC).", "Together these used 51 vCPU-minutes."]}}